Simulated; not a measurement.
{"series": "H going under MnP-type RhSi(011)", "what_changes": "the coverage", "about": "These values are gathered from the members' own records, and the series may have further members that aren't given here. A pair of members is compared in the methods that have both. The methods disagree on it if two put it in opposite orders, each by more than any stated margin, and it's otherwise too close to tell if one is within that margin. Signs are counted likewise. A percentage is null where the mean size is within the margin. Agreement between methods doesn't show that they're right.", "quantities": [{"quantity": "the shallow state's energy over that on the face, in eV", "methods_and_checks": ["Plane-wave PAW DFT in VASP 6.6.1, with its usual datasets at 450 eV. rev-vdW-DF2 made the structures, from the proposals of the learned potential PET-MAD. RPBE, BEEF-vdW and r²SCAN+rVV10 are single points on those, with all lengths scaled to each one's own lattice. The face is an ideal one, in a small cell with no other defect, and energies are electronic unless they say otherwise. The shallow zone is the first 2 to 3 Å under the face, and the deep one the next as many. The values are for one atom going under, while any others stay on the face. Our check against measurements, mostly quoted ones, had only lone atoms in pure metals, with no halogen and only two on a lattice site. It added the interstitials' zero-point energies. For the deepest H's energy against the enthalpy of solution in the bulk, in 14 cases (H), rev-vdW-DF2 was off by a mean 0.11 eV (24% of their mean size), and by 21% in the changes between them, which met our mark. The first figure is 42% in RPBE, 52% in BEEF-vdW and 23% in r²SCAN+rVV10. For the face's state against the deepest, beside the enthalpy of segregation, in 15 cases (C, S, Si and H), rev-vdW-DF2 was off by a mean 0.29 eV (23% of their mean size), and by 56% in the changes between them, which missed our mark. The first figure is 25% in RPBE, 25% in BEEF-vdW and 30% in r²SCAN+rVV10. Those on a lattice site were off by 0.70 eV (50%) and 0.75 eV (79%), against measurements that we had marked beforehand as weak. For the barriers against measured ones, most of which are of diffusion in the bulk and were set beside the inner hop's, in 15 cases (C, H, N and O), rev-vdW-DF2 was off by a mean 0.24 eV (18% of their mean size), and by 34% in the changes between them, which missed our mark. The first figure is 17% in RPBE, 19% in BEEF-vdW and 19% in r²SCAN+rVV10."], "members": [{"member": "1.3 on each nm²", "rev-vdW-DF2": 0.85, "RPBE": 0.8, "BEEF-vdW": 0.84, "r²SCAN+rVV10": 0.89}, {"member": "10.1 on each nm²", "rev-vdW-DF2": 0.9, "RPBE": 0.87, "BEEF-vdW": 0.91, "r²SCAN+rVV10": 0.98}], "agreement": {"margin": 0.05, "all methods": {"on_each_member's_sign": {"agree": 2, "disagree": 0}, "on_each_pair's_order": {"agree": 0, "disagree": 0, "too_close_to_tell": 1}}, "RPBE against rev-vdW-DF2": {"on_each_member's_sign": {"agree": 2, "disagree": 0}, "on_each_pair's_order": {"agree": 0, "disagree": 0, "too_close_to_tell": 1}, "mean_difference": -0.04, "mean_absolute_difference_as_percent_of_the_mean_size": 4.6, "mean_absolute_difference_in_changes_between_members_as_percent_of_their_mean_size": 40.0}, "BEEF-vdW against rev-vdW-DF2": {"on_each_member's_sign": {"agree": 2, "disagree": 0}, "on_each_pair's_order": {"agree": 0, "disagree": 0, "too_close_to_tell": 1}, "mean_difference": 0.0, "mean_absolute_difference_as_percent_of_the_mean_size": 1.1, "mean_absolute_difference_in_changes_between_members_as_percent_of_their_mean_size": 40.0}, "r²SCAN+rVV10 against rev-vdW-DF2": {"on_each_member's_sign": {"agree": 2, "disagree": 0}, "on_each_pair's_order": {"agree": 0, "disagree": 0, "too_close_to_tell": 1}, "mean_difference": 0.06, "mean_absolute_difference_as_percent_of_the_mean_size": 6.9, "mean_absolute_difference_in_changes_between_members_as_percent_of_their_mean_size": 80.0}}}, {"quantity": "the deep state's energy over that on the face, in eV", "methods_and_checks": ["Plane-wave PAW DFT in VASP 6.6.1, with its usual datasets at 450 eV. rev-vdW-DF2 made the structures, from the proposals of the learned potential PET-MAD. RPBE, BEEF-vdW and r²SCAN+rVV10 are single points on those, with all lengths scaled to each one's own lattice. The face is an ideal one, in a small cell with no other defect, and energies are electronic unless they say otherwise. The shallow zone is the first 2 to 3 Å under the face, and the deep one the next as many. The values are for one atom going under, while any others stay on the face. Our check against measurements, mostly quoted ones, had only lone atoms in pure metals, with no halogen and only two on a lattice site. It added the interstitials' zero-point energies. For the deepest H's energy against the enthalpy of solution in the bulk, in 14 cases (H), rev-vdW-DF2 was off by a mean 0.11 eV (24% of their mean size), and by 21% in the changes between them, which met our mark. The first figure is 42% in RPBE, 52% in BEEF-vdW and 23% in r²SCAN+rVV10. For the face's state against the deepest, beside the enthalpy of segregation, in 15 cases (C, S, Si and H), rev-vdW-DF2 was off by a mean 0.29 eV (23% of their mean size), and by 56% in the changes between them, which missed our mark. The first figure is 25% in RPBE, 25% in BEEF-vdW and 30% in r²SCAN+rVV10. Those on a lattice site were off by 0.70 eV (50%) and 0.75 eV (79%), against measurements that we had marked beforehand as weak. For the barriers against measured ones, most of which are of diffusion in the bulk and were set beside the inner hop's, in 15 cases (C, H, N and O), rev-vdW-DF2 was off by a mean 0.24 eV (18% of their mean size), and by 34% in the changes between them, which missed our mark. The first figure is 17% in RPBE, 19% in BEEF-vdW and 19% in r²SCAN+rVV10."], "members": [{"member": "1.3 on each nm²", "rev-vdW-DF2": 0.91, "RPBE": 0.86, "BEEF-vdW": 0.9, "r²SCAN+rVV10": 0.96}, {"member": "10.1 on each nm²", "rev-vdW-DF2": 1.13, "RPBE": 1.08, "BEEF-vdW": 1.12, "r²SCAN+rVV10": 1.23}], "agreement": {"margin": 0.05, "all methods": {"on_each_member's_sign": {"agree": 2, "disagree": 0}, "on_each_pair's_order": {"agree": 1, "disagree": 0}}, "RPBE against rev-vdW-DF2": {"on_each_member's_sign": {"agree": 2, "disagree": 0}, "on_each_pair's_order": {"agree": 1, "disagree": 0}, "mean_difference": -0.05, "mean_absolute_difference_as_percent_of_the_mean_size": 4.9, "mean_absolute_difference_in_changes_between_members_as_percent_of_their_mean_size": 0.0}, "BEEF-vdW against rev-vdW-DF2": {"on_each_member's_sign": {"agree": 2, "disagree": 0}, "on_each_pair's_order": {"agree": 1, "disagree": 0}, "mean_difference": -0.01, "mean_absolute_difference_as_percent_of_the_mean_size": 1.0, "mean_absolute_difference_in_changes_between_members_as_percent_of_their_mean_size": 0.0}, "r²SCAN+rVV10 against rev-vdW-DF2": {"on_each_member's_sign": {"agree": 2, "disagree": 0}, "on_each_pair's_order": {"agree": 1, "disagree": 0}, "mean_difference": 0.075, "mean_absolute_difference_as_percent_of_the_mean_size": 7.4, "mean_absolute_difference_in_changes_between_members_as_percent_of_their_mean_size": 22.7}}}, {"quantity": "the barrier from the face to the shallow state, in eV", "methods_and_checks": ["Plane-wave PAW DFT in VASP 6.6.1, with its usual datasets at 450 eV. rev-vdW-DF2 made the structures, from the proposals of the learned potential PET-MAD. RPBE, BEEF-vdW and r²SCAN+rVV10 are single points on those, with all lengths scaled to each one's own lattice. The face is an ideal one, in a small cell with no other defect, and energies are electronic unless they say otherwise. The shallow zone is the first 2 to 3 Å under the face, and the deep one the next as many. The values are for one atom going under, while any others stay on the face. Our check against measurements, mostly quoted ones, had only lone atoms in pure metals, with no halogen and only two on a lattice site. It added the interstitials' zero-point energies. For the deepest H's energy against the enthalpy of solution in the bulk, in 14 cases (H), rev-vdW-DF2 was off by a mean 0.11 eV (24% of their mean size), and by 21% in the changes between them, which met our mark. The first figure is 42% in RPBE, 52% in BEEF-vdW and 23% in r²SCAN+rVV10. For the face's state against the deepest, beside the enthalpy of segregation, in 15 cases (C, S, Si and H), rev-vdW-DF2 was off by a mean 0.29 eV (23% of their mean size), and by 56% in the changes between them, which missed our mark. The first figure is 25% in RPBE, 25% in BEEF-vdW and 30% in r²SCAN+rVV10. Those on a lattice site were off by 0.70 eV (50%) and 0.75 eV (79%), against measurements that we had marked beforehand as weak. For the barriers against measured ones, most of which are of diffusion in the bulk and were set beside the inner hop's, in 15 cases (C, H, N and O), rev-vdW-DF2 was off by a mean 0.24 eV (18% of their mean size), and by 34% in the changes between them, which missed our mark. The first figure is 17% in RPBE, 19% in BEEF-vdW and 19% in r²SCAN+rVV10."], "members": [{"member": "1.3 on each nm²", "rev-vdW-DF2": 1.11, "RPBE": 1.05, "BEEF-vdW": 1.07, "r²SCAN+rVV10": 1.18}, {"member": "10.1 on each nm²", "rev-vdW-DF2": 1.04, "RPBE": 1.0, "BEEF-vdW": 1.0, "r²SCAN+rVV10": 1.1}], "agreement": {"margin": 0.05, "all methods": {"on_each_member's_sign": {"agree": 2, "disagree": 0}, "on_each_pair's_order": {"agree": 0, "disagree": 0, "too_close_to_tell": 1}}, "RPBE against rev-vdW-DF2": {"on_each_member's_sign": {"agree": 2, "disagree": 0}, "on_each_pair's_order": {"agree": 0, "disagree": 0, "too_close_to_tell": 1}, "mean_difference": -0.05, "mean_absolute_difference_as_percent_of_the_mean_size": 4.7, "mean_absolute_difference_in_changes_between_members_as_percent_of_their_mean_size": 28.6}, "BEEF-vdW against rev-vdW-DF2": {"on_each_member's_sign": {"agree": 2, "disagree": 0}, "on_each_pair's_order": {"agree": 1, "disagree": 0}, "mean_difference": -0.04, "mean_absolute_difference_as_percent_of_the_mean_size": 3.7, "mean_absolute_difference_in_changes_between_members_as_percent_of_their_mean_size": 0.0}, "r²SCAN+rVV10 against rev-vdW-DF2": {"on_each_member's_sign": {"agree": 2, "disagree": 0}, "on_each_pair's_order": {"agree": 1, "disagree": 0}, "mean_difference": 0.065, "mean_absolute_difference_as_percent_of_the_mean_size": 6.0, "mean_absolute_difference_in_changes_between_members_as_percent_of_their_mean_size": 14.3}}}, {"quantity": "the barrier from the shallow state to the deep state, in eV", "methods_and_checks": ["Plane-wave PAW DFT in VASP 6.6.1, with its usual datasets at 450 eV. rev-vdW-DF2 made the structures, from the proposals of the learned potential PET-MAD. RPBE, BEEF-vdW and r²SCAN+rVV10 are single points on those, with all lengths scaled to each one's own lattice. The face is an ideal one, in a small cell with no other defect, and energies are electronic unless they say otherwise. The shallow zone is the first 2 to 3 Å under the face, and the deep one the next as many. The values are for one atom going under, while any others stay on the face. Our check against measurements, mostly quoted ones, had only lone atoms in pure metals, with no halogen and only two on a lattice site. It added the interstitials' zero-point energies. For the deepest H's energy against the enthalpy of solution in the bulk, in 14 cases (H), rev-vdW-DF2 was off by a mean 0.11 eV (24% of their mean size), and by 21% in the changes between them, which met our mark. The first figure is 42% in RPBE, 52% in BEEF-vdW and 23% in r²SCAN+rVV10. For the face's state against the deepest, beside the enthalpy of segregation, in 15 cases (C, S, Si and H), rev-vdW-DF2 was off by a mean 0.29 eV (23% of their mean size), and by 56% in the changes between them, which missed our mark. The first figure is 25% in RPBE, 25% in BEEF-vdW and 30% in r²SCAN+rVV10. Those on a lattice site were off by 0.70 eV (50%) and 0.75 eV (79%), against measurements that we had marked beforehand as weak. For the barriers against measured ones, most of which are of diffusion in the bulk and were set beside the inner hop's, in 15 cases (C, H, N and O), rev-vdW-DF2 was off by a mean 0.24 eV (18% of their mean size), and by 34% in the changes between them, which missed our mark. The first figure is 17% in RPBE, 19% in BEEF-vdW and 19% in r²SCAN+rVV10."], "members": [{"member": "1.3 on each nm²", "rev-vdW-DF2": 0.48, "RPBE": 0.44, "BEEF-vdW": 0.44, "r²SCAN+rVV10": 0.47}, {"member": "10.1 on each nm²", "rev-vdW-DF2": 0.58, "RPBE": 0.53, "BEEF-vdW": 0.52, "r²SCAN+rVV10": 0.61}], "agreement": {"margin": 0.05, "all methods": {"on_each_member's_sign": {"agree": 2, "disagree": 0}, "on_each_pair's_order": {"agree": 1, "disagree": 0}}, "RPBE against rev-vdW-DF2": {"on_each_member's_sign": {"agree": 2, "disagree": 0}, "on_each_pair's_order": {"agree": 1, "disagree": 0}, "mean_difference": -0.045, "mean_absolute_difference_as_percent_of_the_mean_size": 8.5, "mean_absolute_difference_in_changes_between_members_as_percent_of_their_mean_size": 10.0}, "BEEF-vdW against rev-vdW-DF2": {"on_each_member's_sign": {"agree": 2, "disagree": 0}, "on_each_pair's_order": {"agree": 1, "disagree": 0}, "mean_difference": -0.05, "mean_absolute_difference_as_percent_of_the_mean_size": 9.4, "mean_absolute_difference_in_changes_between_members_as_percent_of_their_mean_size": 20.0}, "r²SCAN+rVV10 against rev-vdW-DF2": {"on_each_member's_sign": {"agree": 2, "disagree": 0}, "on_each_pair's_order": {"agree": 1, "disagree": 0}, "mean_difference": 0.01, "mean_absolute_difference_as_percent_of_the_mean_size": 3.8, "mean_absolute_difference_in_changes_between_members_as_percent_of_their_mean_size": 40.0}}}]}